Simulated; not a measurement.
{"material": "LaCu₂ on AlGaN₂(000-1)", "family": "contacts to nitride semiconductors", "design": {"semiconductor": "AlGaN2", "face": "(000-1)", "contact": "LaCu2"}, "name": "LaCu₂ on AlGaN₂(000-1)", "semiconductor": "AlGaN2", "semiconductor_face": "(000-1)", "contact": "LaCu2", "contact_structure": "relaxed from COD 1524225", "contact_space_group": "P6/mmm", "spin": "none, so any magnetic order is left out", "terminating_element": null, "segregated_element": null, "method": "Periodic cells of alternating semiconductor and contact, each with two interfaces and its own orientation of the contact, which takes the strain. The learned potential PET-MAD chose each cell's endings and arrangement. Our DFT code then relaxed all but the semiconductor's middle in r²SCAN (PAW, 480 eV). A barrier joins r²SCAN's Fermi level to the bulk's HSE06 band edges through the electrostatic potential in that middle, with spin–orbit coupling in the valence edge. It is the named face's, and the interface energy is the mean of that face's and the opposite one's. The interface energy is against the bulk semiconductor and the strained contact, whose strain energy is the learned potential's, at the chemical potentials given, which are in the middle of any range that is left free, and against the pure element for any added atoms. That with no reservoir has each cell at the potentials that favour it least, of those that the two crystals allow with the difference between the two mixed elements held as given. A relaxation has settled once its forces are under 0.12 eV/Å and the next step promises under 0.03 eV, or once they are under 0.35 eV/Å and two steps have gained under 0.03 eV.", "check_against_measurements": {"summary": "This method failed its comparison with measurements on such contacts. Against published electron barriers of 13 contacts on GaN and AlN, it was 1.16 eV off (root mean square), though studies of n-type and p-type layers differ by more than that among themselves. Within one study, the difference between two contacts was 1.00 eV off, which is worse than the 0.42 eV of predicting none. AlGaN₂, BN, most compounds and interface energies are unchecked. That comparison came before the search was made to favour stoichiometric faces, and a rerun of most of its cases was still worse than predicting none. The calculated gaps of GaN and AlN are 3.15 and 5.61 eV, against a measured 3.43 (Liu et al., MRS Proceedings) and 6.02 (Physical Review B 82, 075208, 2010). So these values are this method's, and aren't known to be a real contact's.", "properties": {}}, "notes": ["across this face the ordered alloy is a stack of pure planes, and each face is tried with only three of its four endings, so which parent compound's layer the contact meets, and a surplus of up to a plane, needn't be a preference", "on this polar face the barrier is rough, as the potential's slope in the semiconductor's middle is followed in a straight line to the face", "every interface is clean and at 0 K; the search lets the outer 3 to 4 Å of each crystal mix, which for a reactive metal can take up most or all of the contact, as that may be only 11 Å thick", "the search is short and can miss the lowest arrangement, and the barriers have no image lowering or band bending", "the k-mesh is shifted to leave out the zone's centre, so states at a band's very edge aren't sampled; a negative barrier means that the Fermi level lies in the band, and its size is rough", "VASP supplied the band edges' small steps from the k-mesh to the true extrema, and the spin–orbit shift", "the two mixed elements' chemical potentials differ as the energies of formation of AlN and GaN do, or as nearly as the contact allows", "in choosing the cells, any more or less N than a stoichiometric face has was priced at whichever end of the semiconductor's range of chemical potentials favours it least", "AlGaN₂ is an ordered crystal, which stands for the alloy with equal parts", "the search could add or remove outer atoms, so the element that meets the contact needn't be the one that usually ends this face"], "caution": "Some of these results are doubtful; see the notes after them.", "electron_barrier_eV": 2.27, "hole_barrier_eV": 1.91, "hse06_band_gap_eV": 4.18, "interface_energy_J_per_m2": 0.23, "interface_energy_with_no_reservoir_J_per_m2": 0.8, "values_are": "means over the cells", "cells_without_a_result": 0, "barrier_standard_error_eV": 0.16, "barrier_standard_error_is": "from the 0.27 eV by which such a contact's cells usually scatter", "chemical_potentials_against_the_elements_eV": {"Al": -2.6, "Ga": -0.65, "N": -0.65, "La": -0.3, "Cu": -0.15}, "cells": [{"contact_face": "(0001)", "contact_strains_percent": [-3.2, -3.2], "area_angstrom2": 60.0, "formula": "Al28Cu24Ga28La16N60", "electron_barrier_eV": 2.28, "hole_barrier_eV": 1.9, "interface_energy_J_per_m2": 0.17, "rough_electron_barrier_at_the_opposite_face_eV": 0.66, "depth_of_the_deepest_atom_whose_bonding_differs_from_the_bulks_angstrom": 5.2, "k_mesh": [4, 4, 1], "largest_force_eV_per_angstrom": 0.095, "relaxation_settled": true, "thickest_mixed_layer_angstrom": 0.6, "contact_atoms": 40, "contact_atoms_over_3.6_angstrom_from_the_semiconductors": 25, "structure_from_the_learned_potential": {"lattice_angstrom": [[6.291, 5.448, 0.0], [-7.864, 2.724, 0.0], [0.522, 0.55, 35.864]], "species": ["Cu", "Cu", "Cu", "Cu", "Cu", "Cu", "Cu", "Cu", "La", "La", "La", "La", "N", "N", "N", "Ga", "N", "Ga", "Ga", "N", "N", "N", "N", "N", "N", "Ga", "Ga", "Ga", "Ga", "Al", "Al", "Al", "Al", "Al", "Al", "Al", "N", "N", "N", "N", "N", "N", "N", "Ga", "Ga", "Ga", "Ga", "Ga", "Ga", "Ga", "N", "N", "N", "N", "N", "N", "N", "Al", "Al", "Al", "Al", "Al", "Al", "Al", "N", "N", "N", "N", "N", "N", "N", "Ga", "Ga", "Ga", "Ga", "Ga", "Ga", "Ga", "N", "N", "N", "N", "N", "N", "N", "Al", "Al", "Al", "Al", "Al", "Al", "Al", "N", "N", "N", "N", "N", "N", "N", "Ga", "Ga", "Ga", "Ga", "Ga", "Ga", "Ga", "N", "N", "N", "N", "N", "N", "N", "Al", "Al", "Al", "Al", "Al", "Al", "Al", "N", "N", "N", "N", "N", "N", "N", "La", "La", "La", "La", "N", "Cu", "Cu", "Cu", "Cu", "Cu", "Cu", "Cu", "Cu", "La", "La", "La", "La", "Cu", "Cu", "Cu", "Cu", "Cu", "Cu", "Cu", "Cu", "La", "La", "La", "La"], "cartesian_positions_angstrom": [[-3.605, 1.231, -13.064], [1.082, 2.133, -13.062], [-4.41, 5.346, -13.056], [-0.48, 3.943, -13.117], [-7.593, 2.601, -12.996], [4.248, 4.86, -12.919], [0.303, 6.227, -13.122], [-2.826, 3.51, -13.082], [1.766, 4.498, -10.803], [-5.206, 3.057, -10.995], [-1.488, 1.826, -10.495], [-1.717, 5.412, -10.66], [0.459, 6.457, -10.13], [-3.109, 3.549, -10.008], [-0.207, 3.623, -9.95], [1.339, 6.461, -8.384], [3.152, 5.498, -9.017], [-3.243, 3.621, -8.075], [-0.08, 3.596, -8.011], [-0.092, 0.102, -7.276], [-4.809, 2.697, -7.408], [-3.202, 5.481, -7.358], [-1.678, 2.665, -7.318], [1.569, 2.845, -7.304], [0.03, 5.426, -7.298], [3.111, 3.976, -7.616], [-1.97, 0.721, -7.483], [-6.402, 3.775, -8.213], [-1.564, 6.42, -7.449], [-4.737, 2.7, -5.482], [-3.182, 5.415, -5.381], [-1.597, 2.743, -5.396], [0.06, 5.422, -5.385], [0.012, 0.062, -5.351], [1.555, 2.722, -5.398], [3.171, 5.436, -5.315], [-6.274, 3.634, -4.834], [3.136, 3.606, -4.798], [-3.175, 3.621, -4.845], [-1.57, 6.354, -4.909], [-1.554, 0.938, -4.774], [-0.015, 3.627, -4.824], [1.588, 6.354, -4.818], [-6.291, 3.632, -2.846], [3.145, 3.632, -2.846], [-3.145, 3.632, -2.846], [-1.573, 6.356, -2.846], [-1.573, 0.908, -2.846], [0.0, 3.632, -2.846], [1.573, 6.356, -2.846], [-4.718, 2.724, -2.178], [-3.145, 5.448, -2.178], [-1.573, 2.724, -2.178], [0.0, 5.448, -2.178], [0.0, 0.0, -2.178], [1.573, 2.724, -2.178], [3.145, 5.448, -2.178], [-4.718, 2.724, -0.286], [-3.145, 5.448, -0.286], [-1.573, 2.724, -0.286], [0.0, 5.448, -0.286], [0.0, 0.0, -0.286], [1.573, 2.724, -0.286], [3.145, 5.448, -0.286], [-6.291, 3.632, 0.286], [3.145, 3.632, 0.286], [-3.145, 3.632, 0.286], [-1.573, 6.356, 0.286], [-1.573, 0.908, 0.286], [0.0, 3.632, 0.286], [1.573, 6.356, 0.286], [-6.291, 3.632, 2.252], [3.145, 3.632, 2.252], [-3.145, 3.632, 2.252], [-1.573, 6.356, 2.252], [-1.573, 0.908, 2.252], [0.0, 3.632, 2.252], [1.573, 6.356, 2.252], [-4.718, 2.724, 2.919], [-3.145, 5.448, 2.919], [-1.573, 2.724, 2.919], [0.0, 5.448, 2.919], [0.0, 0.0, 2.919], [1.573, 2.724, 2.919], [3.145, 5.448, 2.919], [-4.719, 2.725, 4.812], [-3.144, 5.451, 4.813], [-1.57, 2.726, 4.812], [-0.002, 5.447, 4.812], [0.003, -0.001, 4.812], [1.574, 2.725, 4.812], [3.148, 5.446, 4.812], [-6.292, 3.635, 5.393], [3.144, 3.629, 5.393], [-3.147, 3.634, 5.382], [-1.572, 6.356, 5.397], [-1.569, 0.909, 5.382], [0.003, 3.631, 5.394], [1.572, 6.353, 5.38], [1.568, 6.343, 7.331], [-1.557, 0.914, 7.334], [-3.156, 3.643, 7.335], [-6.297, 3.639, 7.354], [0.007, 3.634, 7.356], [3.143, 3.626, 7.355], [-1.572, 6.357, 7.366], [3.158, 5.455, 7.985], [-4.724, 2.711, 7.988], [-1.583, 2.735, 7.993], [-3.15, 5.45, 8.026], [-7.861, 2.729, 8.029], [0.004, 5.444, 8.029], [1.572, 2.724, 8.054], [3.217, 5.487, 9.848], [-4.728, 2.646, 9.852], [-1.638, 2.771, 9.86], [-3.166, 5.451, 9.919], [0.01, 0.018, 9.921], [0.018, 5.428, 9.922], [1.577, 2.726, 9.959], [-3.205, 3.636, 10.522], [-1.545, 0.955, 10.527], [-1.571, 6.354, 10.505], [1.601, 6.311, 10.532], [3.158, 3.669, 10.552], [-6.274, 3.609, 10.575], [-0.03, 3.626, 10.572], [-0.534, 2.171, 12.553], [2.254, 4.852, 12.564], [-4.724, 3.803, 12.564], [-1.523, 6.32, 12.845], [1.63, 2.716, 13.146], [-2.311, 4.016, 14.726], [4.732, 5.431, 14.73], [0.862, 6.799, 14.734], [-3.097, 1.783, 14.745], [0.021, 4.537, 14.865], [-7.05, 3.109, 14.877], [-3.851, 5.876, 14.856], [1.614, 2.693, 15.039], [-1.532, 6.31, 16.759], [2.407, 4.988, 16.842], [-4.65, 3.571, 16.83], [-0.773, 2.231, 16.852], [0.041, 4.506, 18.86], [-3.88, 5.87, 18.805], [-3.099, 1.784, 18.882], [-7.038, 3.14, 18.81], [0.824, 6.771, 18.838], [4.769, 5.41, 18.833], [-2.306, 4.057, 18.857], [1.613, 2.691, 18.803], [-1.532, 6.331, 20.879], [2.42, 4.954, 20.849], [-4.694, 3.618, 20.812], [-0.749, 2.206, 20.911]]}, "structure_relaxed_in_r2scan": {"lattice_angstrom": [[6.291, 5.448, 0.0], [-7.864, 2.724, 0.0], [0.467, 0.564, 36.094]], "species": ["Cu", "Cu", "Cu", "Cu", "Cu", "Cu", "Cu", "Cu", "La", "La", "La", "La", "N", "N", "N", "Ga", "N", "Ga", "Ga", "N", "N", "N", "N", "N", "N", "Ga", "Ga", "Ga", "Ga", "Al", "Al", "Al", "Al", "Al", "Al", "Al", "N", "N", "N", "N", "N", "N", "N", "Ga", "Ga", "Ga", "Ga", "Ga", "Ga", "Ga", "N", "N", "N", "N", "N", "N", "N", "Al", "Al", "Al", "Al", "Al", "Al", "Al", "N", "N", "N", "N", "N", "N", "N", "Ga", "Ga", "Ga", "Ga", "Ga", "Ga", "Ga", "N", "N", "N", "N", "N", "N", "N", "Al", "Al", "Al", "Al", "Al", "Al", "Al", "N", "N", "N", "N", "N", "N", "N", "Ga", "Ga", "Ga", "Ga", "Ga", "Ga", "Ga", "N", "N", "N", "N", "N", "N", "N", "Al", "Al", "Al", "Al", "Al", "Al", "Al", "N", "N", "N", "N", "N", "N", "N", "La", "La", "La", "La", "N", "Cu", "Cu", "Cu", "Cu", "Cu", "Cu", "Cu", "Cu", "La", "La", "La", "La", "Cu", "Cu", "Cu", "Cu", "Cu", "Cu", "Cu", "Cu", "La", "La", "La", "La"], "cartesian_positions_angstrom": [[-3.563, 1.233, -13.171], [1.111, 2.151, -13.159], [-4.371, 5.349, -13.135], [-0.455, 3.959, -13.203], [-7.558, 2.609, -13.087], [4.295, 4.867, -12.961], [0.346, 6.239, -13.238], [-2.783, 3.508, -13.184], [1.794, 4.554, -10.866], [-5.158, 3.08, -11.061], [-1.44, 1.885, -10.576], [-1.657, 5.448, -10.728], [0.503, 6.51, -10.145], [-3.094, 3.586, -10.015], [-0.135, 3.624, -9.956], [1.339, 6.471, -8.402], [3.132, 5.49, -8.972], [-3.236, 3.631, -8.102], [-0.062, 3.597, -8.032], [-0.098, 0.098, -7.267], [-4.794, 2.698, -7.399], [-3.208, 5.489, -7.337], [-1.674, 2.672, -7.315], [1.576, 2.856, -7.283], [0.014, 5.431, -7.306], [3.109, 3.961, -7.648], [-1.957, 0.735, -7.508], [-6.394, 3.766, -8.242], [-1.569, 6.425, -7.52], [-4.734, 2.704, -5.492], [-3.174, 5.423, -5.383], [-1.596, 2.748, -5.404], [0.049, 5.425, -5.397], [0.012, 0.051, -5.358], [1.556, 2.722, -5.402], [3.172, 5.437, -5.292], [-6.274, 3.634, -4.824], [3.14, 3.611, -4.787], [-3.174, 3.626, -4.836], [-1.567, 6.355, -4.869], [-1.554, 0.939, -4.772], [-0.014, 3.628, -4.815], [1.587, 6.353, -4.821], [-6.291, 3.632, -2.846], [3.145, 3.632, -2.846], [-3.145, 3.632, -2.846], [-1.573, 6.356, -2.846], [-1.573, 0.908, -2.846], [0.0, 3.632, -2.846], [1.573, 6.356, -2.846], [-4.718, 2.724, -2.178], [-3.145, 5.448, -2.178], [-1.573, 2.724, -2.178], [0.0, 5.448, -2.178], [0.0, 0.0, -2.178], [1.573, 2.724, -2.178], [3.145, 5.448, -2.178], [-4.718, 2.724, -0.286], [-3.145, 5.448, -0.286], [-1.573, 2.724, -0.286], [0.0, 5.448, -0.286], [0.0, 0.0, -0.286], [1.573, 2.724, -0.286], [3.145, 5.448, -0.286], [-6.291, 3.632, 0.286], [3.145, 3.632, 0.286], [-3.145, 3.632, 0.286], [-1.573, 6.356, 0.286], [-1.573, 0.908, 0.286], [0.0, 3.632, 0.286], [1.573, 6.356, 0.286], [-6.291, 3.632, 2.252], [3.145, 3.632, 2.252], [-3.145, 3.632, 2.252], [-1.573, 6.356, 2.252], [-1.573, 0.908, 2.252], [0.0, 3.632, 2.252], [1.573, 6.356, 2.252], [-4.718, 2.724, 2.919], [-3.145, 5.448, 2.919], [-1.573, 2.724, 2.919], [0.0, 5.448, 2.919], [0.0, 0.0, 2.919], [1.573, 2.724, 2.919], [3.145, 5.448, 2.919], [-4.72, 2.724, 4.819], [-3.145, 5.45, 4.819], [-1.571, 2.726, 4.819], [-0.002, 5.446, 4.819], [0.002, -0.002, 4.819], [1.573, 2.724, 4.819], [3.147, 5.446, 4.819], [-6.292, 3.634, 5.386], [3.144, 3.629, 5.387], [-3.147, 3.634, 5.376], [-1.572, 6.356, 5.39], [-1.569, 0.908, 5.376], [0.003, 3.632, 5.387], [1.572, 6.353, 5.375], [1.567, 6.342, 7.338], [-1.557, 0.911, 7.339], [-3.155, 3.643, 7.34], [-6.296, 3.637, 7.359], [0.007, 3.633, 7.361], [3.143, 3.626, 7.36], [-1.572, 6.355, 7.368], [3.158, 5.454, 7.973], [-4.721, 2.711, 7.975], [-1.583, 2.732, 7.978], [-3.148, 5.449, 8.016], [-7.86, 2.726, 8.017], [0.002, 5.443, 8.018], [1.573, 2.723, 8.037], [3.216, 5.488, 9.85], [-4.725, 2.644, 9.853], [-1.641, 2.767, 9.857], [-3.171, 5.449, 9.927], [0.014, 0.019, 9.928], [0.017, 5.422, 9.93], [1.577, 2.723, 9.958], [-3.204, 3.636, 10.507], [-1.541, 0.954, 10.508], [-1.57, 6.352, 10.507], [1.6, 6.307, 10.511], [3.155, 3.673, 10.528], [-6.264, 3.607, 10.54], [-0.035, 3.616, 10.538], [-0.564, 2.2, 12.568], [2.266, 4.846, 12.581], [-4.747, 3.785, 12.585], [-1.548, 6.327, 12.838], [1.609, 2.715, 13.15], [-2.321, 4.022, 14.784], [4.724, 5.427, 14.796], [0.857, 6.8, 14.784], [-3.106, 1.783, 14.805], [0.013, 4.542, 14.885], [-7.059, 3.108, 14.903], [-3.849, 5.874, 14.888], [1.62, 2.695, 15.044], [-1.515, 6.31, 16.836], [2.393, 4.95, 16.949], [-4.67, 3.612, 16.938], [-0.744, 2.226, 16.924], [0.036, 4.511, 18.996], [-3.875, 5.875, 18.913], [-3.103, 1.789, 18.968], [-7.039, 3.133, 18.927], [0.812, 6.768, 18.946], [4.755, 5.415, 18.936], [-2.312, 4.052, 18.948], [1.593, 2.691, 18.951], [-1.555, 6.342, 20.984], [2.415, 4.957, 20.939], [-4.701, 3.63, 20.874], [-0.768, 2.205, 20.978]]}}, {"contact_face": "(10-11)", "contact_strains_percent": [-0.8, -6.4], "area_angstrom2": 42.8, "formula": "Al20Cu15Ga20La11N44", "electron_barrier_eV": 2.43, "hole_barrier_eV": 1.75, "interface_energy_J_per_m2": 0.23, "rough_electron_barrier_at_the_opposite_face_eV": 0.67, "k_mesh": [6, 4, 1], "largest_force_eV_per_angstrom": 0.079, "relaxation_settled": true, "thickest_mixed_layer_angstrom": 1.6, "contact_atoms": 26, "contact_atoms_over_3.6_angstrom_from_the_semiconductors": 11, "structure_from_the_learned_potential": {"lattice_angstrom": [[4.718, 2.724, 0.0], [-6.291, 5.448, 0.0], [-2.33, 0.188, 34.802]], "species": ["La", "Cu", "La", "Cu", "Cu", "N", "N", "La", "La", "La", "N", "Ga", "N", "N", "N", "N", "N", "Ga", "Ga", "Ga", "Ga", "Al", "Al", "Al", "Al", "Al", "N", "N", "N", "N", "N", "Ga", "Ga", "Ga", "Ga", "Ga", "N", "N", "N", "N", "N", "Al", "Al", "Al", "Al", "Al", "N", "N", "N", "N", "N", "Ga", "Ga", "Ga", "Ga", "Ga", "N", "N", "N", "N", "N", "Al", "Al", "Al", "Al", "Al", "N", "N", "N", "N", "N", "Ga", "Ga", "Ga", "Ga", "Ga", "N", "N", "N", "N", "N", "Al", "Al", "Al", "Al", "Al", "N", "N", "N", "N", "N", "Cu", "La", "La", "Cu", "N", "Cu", "Cu", "La", "La", "Cu", "Cu", "Cu", "Cu", "La", "La", "Cu", "Cu", "Cu", "Cu"], "cartesian_positions_angstrom": [[-2.664, 6.822, -13.886], [2.736, 4.289, -13.833], [-0.192, 4.324, -13.525], [-4.585, 4.932, -12.751], [-0.602, 0.751, -11.934], [-2.979, 5.771, -11.774], [-0.088, 4.289, -11.122], [-2.362, 3.112, -11.133], [1.493, 2.221, -10.797], [-1.214, 6.375, -10.434], [3.269, 3.662, -10.131], [3.203, 3.65, -8.174], [1.622, 2.725, -7.405], [0.021, 5.465, -7.282], [-3.207, 5.391, -7.168], [-1.6, 2.702, -7.347], [4.706, 2.766, -7.285], [-0.002, 3.624, -7.668], [-3.157, 3.703, -8.187], [1.625, 0.792, -8.15], [-1.636, 6.352, -7.311], [-3.2, 5.41, -5.307], [-1.593, 2.708, -5.418], [0.051, 5.434, -5.338], [-0.006, 0.079, -5.366], [1.613, 2.71, -5.44], [-4.724, 6.376, -4.802], [-3.133, 3.612, -4.788], [-1.567, 6.367, -4.895], [3.132, 3.64, -4.825], [0.009, 3.609, -4.883], [-4.718, 6.356, -2.846], [-3.145, 3.632, -2.846], [-1.573, 6.356, -2.846], [3.145, 3.632, -2.846], [0.0, 3.632, -2.846], [-3.145, 5.448, -2.178], [-1.573, 2.724, -2.178], [0.0, 5.448, -2.178], [0.0, 0.0, -2.178], [1.573, 2.724, -2.178], [-3.145, 5.448, -0.286], [-1.573, 2.724, -0.286], [0.0, 5.448, -0.286], [0.0, 0.0, -0.286], [1.573, 2.724, -0.286], [-4.718, 6.356, 0.286], [-3.145, 3.632, 0.286], [-1.573, 6.356, 0.286], [3.145, 3.632, 0.286], [0.0, 3.632, 0.286], [-4.718, 6.356, 2.252], [-3.145, 3.632, 2.252], [-1.573, 6.356, 2.252], [3.145, 3.632, 2.252], [0.0, 3.632, 2.252], [-3.145, 5.448, 2.919], [-1.573, 2.724, 2.919], [0.0, 5.448, 2.919], [0.0, 0.0, 2.919], [1.573, 2.724, 2.919], [-3.137, 5.444, 4.812], [-1.575, 2.73, 4.808], [0.002, 5.45, 4.818], [0.001, -0.003, 4.814], [1.57, 2.726, 4.817], [-4.71, 6.348, 5.37], [-3.144, 3.632, 5.408], [-1.571, 6.352, 5.4], [3.145, 3.641, 5.372], [-0.009, 3.635, 5.392], [3.14, 3.666, 7.321], [-4.699, 6.331, 7.317], [-1.565, 6.346, 7.368], [-0.025, 3.64, 7.355], [-3.138, 3.632, 7.382], [-0.011, 0.016, 7.961], [1.571, 2.712, 7.92], [0.014, 5.447, 8.056], [-3.14, 5.448, 8.058], [-1.577, 2.728, 8.079], [4.642, 2.77, 9.816], [1.566, 2.671, 9.756], [0.019, 5.414, 9.956], [-3.09, 5.496, 9.964], [-1.559, 2.707, 10.015], [-1.518, 6.425, 10.494], [1.545, 0.912, 10.516], [0.057, 3.59, 10.53], [3.074, 3.584, 10.511], [-3.151, 3.666, 10.659], [-2.355, 3.852, 12.496], [-5.118, 4.811, 12.364], [1.515, 3.299, 12.524], [-1.288, 5.33, 14.014], [0.813, 1.42, 13.967], [1.108, 5.545, 14.678], [4.344, 2.763, 14.94], [-0.633, 2.91, 15.328], [-3.795, 5.955, 15.464], [2.185, 3.522, 15.852], [-0.803, 6.331, 16.166], [1.077, 2.144, 17.7], [-1.744, 5.088, 18.133], [1.202, 5.237, 18.131], [3.915, 2.575, 18.255], [-0.719, 3.029, 19.142], [-4.183, 5.384, 18.501], [2.888, 4.263, 20.814], [-0.67, 6.602, 20.228]]}, "structure_relaxed_in_r2scan": {"lattice_angstrom": [[4.718, 2.724, 0.0], [-6.291, 5.448, 0.0], [-2.451, 0.169, 35.048]], "species": ["La", "Cu", "La", "Cu", "Cu", "N", "N", "La", "La", "La", "N", "Ga", "N", "N", "N", "N", "N", "Ga", "Ga", "Ga", "Ga", "Al", "Al", "Al", "Al", "Al", "N", "N", "N", "N", "N", "Ga", "Ga", "Ga", "Ga", "Ga", "N", "N", "N", "N", "N", "Al", "Al", "Al", "Al", "Al", "N", "N", "N", "N", "N", "Ga", "Ga", "Ga", "Ga", "Ga", "N", "N", "N", "N", "N", "Al", "Al", "Al", "Al", "Al", "N", "N", "N", "N", "N", "Ga", "Ga", "Ga", "Ga", "Ga", "N", "N", "N", "N", "N", "Al", "Al", "Al", "Al", "Al", "N", "N", "N", "N", "N", "Cu", "La", "La", "Cu", "N", "Cu", "Cu", "La", "La", "Cu", "Cu", "Cu", "Cu", "La", "La", "Cu", "Cu", "Cu", "Cu"], "cartesian_positions_angstrom": [[-2.63, 6.849, -13.984], [2.791, 4.318, -13.961], [-0.126, 4.307, -13.632], [-4.574, 4.975, -12.837], [-0.638, 0.789, -12.006], [-3.022, 5.858, -11.84], [-0.14, 4.276, -11.264], [-2.377, 3.151, -11.202], [1.497, 2.258, -10.883], [-1.232, 6.42, -10.552], [3.246, 3.701, -10.153], [3.2, 3.651, -8.199], [1.622, 2.742, -7.379], [0.022, 5.47, -7.26], [-3.197, 5.392, -7.181], [-1.581, 2.694, -7.322], [4.704, 2.759, -7.289], [0.001, 3.632, -7.666], [-3.135, 3.682, -8.206], [1.62, 0.817, -8.196], [-1.635, 6.348, -7.437], [-3.188, 5.418, -5.331], [-1.593, 2.705, -5.418], [0.034, 5.444, -5.342], [-0.006, 0.059, -5.388], [1.61, 2.711, -5.446], [-4.725, 6.37, -4.797], [-3.136, 3.616, -4.78], [-1.57, 6.368, -4.841], [3.137, 3.635, -4.808], [0.007, 3.613, -4.849], [-4.718, 6.356, -2.846], [-3.145, 3.632, -2.846], [-1.573, 6.356, -2.846], [3.145, 3.632, -2.846], [0.0, 3.632, -2.846], [-3.145, 5.448, -2.178], [-1.573, 2.724, -2.178], [0.0, 5.448, -2.178], [0.0, 0.0, -2.178], [1.573, 2.724, -2.178], [-3.145, 5.448, -0.286], [-1.573, 2.724, -0.286], [0.0, 5.448, -0.286], [0.0, 0.0, -0.286], [1.573, 2.724, -0.286], [-4.718, 6.356, 0.286], [-3.145, 3.632, 0.286], [-1.573, 6.356, 0.286], [3.145, 3.632, 0.286], [0.0, 3.632, 0.286], [-4.718, 6.356, 2.252], [-3.145, 3.632, 2.252], [-1.573, 6.356, 2.252], [3.145, 3.632, 2.252], [0.0, 3.632, 2.252], [-3.145, 5.448, 2.919], [-1.573, 2.724, 2.919], [0.0, 5.448, 2.919], [0.0, 0.0, 2.919], [1.573, 2.724, 2.919], [-3.13, 5.444, 4.818], [-1.568, 2.733, 4.814], [0.009, 5.452, 4.825], [0.008, -0.002, 4.82], [1.578, 2.727, 4.823], [-4.701, 6.35, 5.362], [-3.136, 3.633, 5.4], [-1.563, 6.353, 5.393], [3.155, 3.644, 5.363], [0.001, 3.637, 5.384], [3.16, 3.67, 7.322], [-4.679, 6.334, 7.319], [-1.547, 6.348, 7.377], [-0.007, 3.643, 7.36], [-3.12, 3.635, 7.387], [0.011, 0.02, 7.942], [1.592, 2.716, 7.901], [0.032, 5.449, 8.039], [-3.123, 5.45, 8.045], [-1.558, 2.73, 8.062], [4.669, 2.774, 9.811], [1.595, 2.681, 9.747], [0.043, 5.419, 9.963], [-3.073, 5.499, 9.976], [-1.532, 2.711, 10.023], [-1.5, 6.432, 10.464], [1.564, 0.921, 10.494], [0.091, 3.591, 10.498], [3.103, 3.585, 10.486], [-3.116, 3.666, 10.631], [-2.483, 3.79, 12.558], [-5.153, 4.816, 12.385], [1.523, 3.216, 12.536], [-1.49, 5.395, 14.005], [0.7, 1.363, 13.976], [0.934, 5.475, 14.668], [4.214, 2.624, 14.854], [-0.749, 2.868, 15.298], [-3.966, 5.935, 15.586], [2.093, 3.47, 15.889], [-0.972, 6.228, 16.188], [0.984, 2.172, 17.814], [-1.84, 5.045, 18.183], [1.07, 5.244, 18.178], [3.846, 2.594, 18.332], [-0.826, 3.017, 19.246], [-4.226, 5.433, 18.674], [2.771, 4.233, 20.94], [-0.742, 6.611, 20.356]]}}, {"contact_face": "(10-11)", "contact_strains_percent": [1.5, -2.5], "area_angstrom2": 68.5, "formula": "Al32Cu25Ga32La17N69", "electron_barrier_eV": 2.1, "hole_barrier_eV": 2.08, "interface_energy_J_per_m2": 0.29, "rough_electron_barrier_at_the_opposite_face_eV": 1.71, "k_mesh": [4, 4, 1], "largest_force_eV_per_angstrom": 0.086, "relaxation_settled": true, "thickest_mixed_layer_angstrom": 1.7, "contact_atoms": 42, "contact_atoms_over_3.6_angstrom_from_the_semiconductors": 27, "structure_from_the_learned_potential": {"lattice_angstrom": [[6.291, 5.448, 0.0], [-6.291, 5.448, 0.0], [-2.088, -1.044, 35.111]], "species": ["La", "La", "La", "Cu", "Cu", "Cu", "Cu", "Cu", "Cu", "N", "Cu", "La", "La", "N", "N", "La", "N", "La", "Ga", "N", "Ga", "Ga", "N", "N", "N", "N", "N", "N", "N", "Ga", "Ga", "Ga", "Ga", "Ga", "Al", "Al", "Al", "Al", "Al", "Al", "Al", "Al", "N", "N", "N", "N", "N", "N", "N", "N", "Ga", "Ga", "Ga", "Ga", "Ga", "Ga", "Ga", "Ga", "N", "N", "N", "N", "N", "N", "N", "N", "Al", "Al", "Al", "Al", "Al", "Al", "Al", "Al", "N", "N", "N", "N", "N", "N", "N", "N", "Ga", "Ga", "Ga", "Ga", "Ga", "Ga", "Ga", "Ga", "N", "N", "N", "N", "N", "N", "N", "N", "Al", "Al", "Al", "Al", "Al", "Al", "Al", "Al", "N", "N", "N", "N", "N", "N", "N", "N", "Ga", "Ga", "Ga", "Ga", "Ga", "Ga", "Ga", "Ga", "N", "N", "N", "N", "N", "N", "N", "N", "Al", "Al", "Al", "Al", "Al", "Al", "Al", "Al", "N", "N", "N", "N", "N", "N", "N", "N", "La", "La", "La", "La", "N", "Cu", "Cu", "Cu", "Cu", "Cu", "Cu", "La", "La", "La", "Cu", "Cu", "Cu", "Cu", "Cu", "Cu", "La", "La", "La", "Cu", "Cu", "Cu", "Cu", "Cu", "Cu"], "cartesian_positions_angstrom": [[5.172, 6.574, -13.763], [-3.26, 6.607, -13.851], [0.767, 6.346, -13.701], [0.969, 9.691, -13.165], [3.019, 4.335, -13.557], [-1.266, 4.152, -13.299], [0.688, 0.516, -11.451], [-3.166, 4.525, -11.9], [-3.621, 6.304, -10.237], [0.967, 5.71, -11.465], [-4.617, 4.255, -10.011], [4.856, 4.152, -10.982], [2.794, 7.088, -10.681], [-1.005, 1.194, -10.648], [0.313, 8.344, -9.89], [1.027, 3.321, -11.083], [3.299, 2.612, -10.153], [-0.742, 6.24, -10.052], [4.97, 6.39, -8.515], [3.267, 5.376, -8.955], [0.145, 8.894, -7.987], [3.19, 3.453, -8.337], [1.712, 8.06, -7.234], [0.104, 5.454, -7.288], [-1.564, 8.244, -7.287], [6.301, 5.377, -7.455], [-3.128, 5.38, -7.184], [1.632, 2.72, -7.4], [-1.523, 2.634, -7.463], [2.077, 6.086, -7.434], [-4.645, 6.284, -7.989], [-3.11, 3.63, -8.062], [0.032, 3.67, -8.163], [-1.548, 6.366, -7.163], [-3.204, 5.389, -5.301], [-1.572, 8.291, -5.36], [-1.559, 2.678, -5.499], [0.076, 5.39, -5.342], [1.599, 8.17, -5.36], [-0.018, 0.009, -5.487], [1.593, 2.725, -5.468], [3.116, 5.469, -5.316], [-4.74, 6.358, -4.85], [3.13, 3.642, -4.805], [-3.107, 3.596, -4.803], [-1.566, 6.372, -4.935], [0.022, 9.114, -4.838], [4.725, 6.343, -4.85], [0.006, 3.592, -4.857], [1.534, 6.38, -4.727], [-4.718, 6.356, -2.846], [3.145, 3.632, -2.846], [-3.145, 3.632, -2.846], [-1.573, 6.356, -2.846], [0.0, 9.08, -2.846], [4.718, 6.356, -2.846], [0.0, 3.632, -2.846], [1.573, 6.356, -2.846], [-3.145, 5.448, -2.178], [-1.573, 8.172, -2.178], [-1.573, 2.724, -2.178], [0.0, 5.448, -2.178], [1.573, 8.172, -2.178], [0.0, 0.0, -2.178], [1.573, 2.724, -2.178], [3.145, 5.448, -2.178], [-3.145, 5.448, -0.286], [-1.573, 8.172, -0.286], [-1.573, 2.724, -0.286], [0.0, 5.448, -0.286], [1.573, 8.172, -0.286], [0.0, 0.0, -0.286], [1.573, 2.724, -0.286], [3.145, 5.448, -0.286], [-4.718, 6.356, 0.286], [3.145, 3.632, 0.286], [-3.145, 3.632, 0.286], [-1.573, 6.356, 0.286], [0.0, 9.08, 0.286], [4.718, 6.356, 0.286], [0.0, 3.632, 0.286], [1.573, 6.356, 0.286], [-4.718, 6.356, 2.252], [3.145, 3.632, 2.252], [-3.145, 3.632, 2.252], [-1.573, 6.356, 2.252], [0.0, 9.08, 2.252], [4.718, 6.356, 2.252], [0.0, 3.632, 2.252], [1.573, 6.356, 2.252], [-3.145, 5.448, 2.919], [-1.573, 8.172, 2.919], [-1.573, 2.724, 2.919], [0.0, 5.448, 2.919], [1.573, 8.172, 2.919], [0.0, 0.0, 2.919], [1.573, 2.724, 2.919], [3.145, 5.448, 2.919], [-3.145, 5.45, 4.811], [-1.569, 8.169, 4.812], [-1.57, 2.73, 4.81], [-0.001, 5.447, 4.814], [1.574, 8.177, 4.81], [0.004, 0.001, 4.813], [1.57, 2.721, 4.812], [3.146, 5.447, 4.814], [-4.714, 6.354, 5.401], [3.144, 3.62, 5.377], [-3.145, 3.636, 5.396], [-1.576, 6.353, 5.396], [0.001, 9.081, 5.394], [4.722, 6.362, 5.375], [0.001, 3.632, 5.4], [1.569, 6.362, 5.376], [4.723, 6.372, 7.324], [3.141, 3.592, 7.327], [1.566, 6.373, 7.327], [-1.577, 6.352, 7.355], [0.012, 9.088, 7.356], [-3.145, 3.642, 7.354], [-4.712, 6.357, 7.364], [-0.008, 3.634, 7.366], [3.145, 5.427, 7.908], [-1.559, 8.168, 8.016], [-0.004, 0.017, 8.012], [0.002, 5.463, 8.01], [-1.59, 2.728, 8.034], [1.587, 8.18, 8.034], [1.561, 2.719, 8.04], [-3.144, 5.447, 8.074], [3.149, 5.354, 9.741], [-1.493, 8.197, 9.896], [6.247, 5.495, 9.888], [0.04, 5.488, 9.888], [-1.593, 2.706, 9.926], [1.589, 8.16, 9.925], [-3.142, 5.452, 9.965], [1.505, 2.74, 9.938], [1.646, 6.326, 10.462], [4.639, 6.326, 10.474], [-0.059, 3.677, 10.506], [0.05, 9.128, 10.506], [3.152, 3.604, 10.487], [-4.72, 6.359, 10.627], [-1.561, 6.369, 10.622], [-3.147, 3.625, 10.707], [3.106, 6.408, 12.417], [-5.092, 4.614, 12.521], [-1.165, 4.54, 12.547], [-2.993, 7.664, 12.502], [-3.129, 5.535, 13.46], [0.723, 7.622, 14.13], [-0.948, 2.154, 14.204], [2.941, 4.104, 14.582], [3.029, 7.959, 15.135], [1.062, 2.656, 15.341], [-1.273, 8.127, 15.309], [-3.225, 5.627, 15.778], [5.063, 5.574, 16.122], [0.96, 5.658, 16.145], [0.961, 8.829, 16.237], [-1.188, 3.354, 16.278], [3.069, 3.138, 16.719], [-1.193, 5.033, 18.146], [3.014, 5.002, 18.339], [-5.336, 5.026, 18.136], [0.851, 2.754, 18.62], [-1.055, 8.198, 18.764], [2.992, 8.258, 18.604], [0.896, 5.883, 19.274], [5.141, 5.932, 19.135], [-3.27, 6.077, 19.026], [-1.239, 2.286, 20.865], [-3.192, 7.813, 20.902], [0.868, 7.568, 21.111]]}, "structure_relaxed_in_r2scan": {"lattice_angstrom": [[6.291, 5.448, 0.0], [-6.291, 5.448, 0.0], [-2.333, -1.412, 35.417]], "species": ["La", "La", "La", "Cu", "Cu", "Cu", "Cu", "Cu", "Cu", "N", "Cu", "La", "La", "N", "N", "La", "N", "La", "Ga", "N", "Ga", "Ga", "N", "N", "N", "N", "N", "N", "N", "Ga", "Ga", "Ga", "Ga", "Ga", "Al", "Al", "Al", "Al", "Al", "Al", "Al", "Al", "N", "N", "N", "N", "N", "N", "N", "N", "Ga", "Ga", "Ga", "Ga", "Ga", "Ga", "Ga", "Ga", "N", "N", "N", "N", "N", "N", "N", "N", "Al", "Al", "Al", "Al", "Al", "Al", "Al", "Al", "N", "N", "N", "N", "N", "N", "N", "N", "Ga", "Ga", "Ga", "Ga", "Ga", "Ga", "Ga", "Ga", "N", "N", "N", "N", "N", "N", "N", "N", "Al", "Al", "Al", "Al", "Al", "Al", "Al", "Al", "N", "N", "N", "N", "N", "N", "N", "N", "Ga", "Ga", "Ga", "Ga", "Ga", "Ga", "Ga", "Ga", "N", "N", "N", "N", "N", "N", "N", "N", "Al", "Al", "Al", "Al", "Al", "Al", "Al", "Al", "N", "N", "N", "N", "N", "N", "N", "N", "La", "La", "La", "La", "N", "Cu", "Cu", "Cu", "Cu", "Cu", "Cu", "La", "La", "La", "Cu", "Cu", "Cu", "Cu", "Cu", "Cu", "La", "La", "La", "Cu", "Cu", "Cu", "Cu", "Cu", "Cu"], "cartesian_positions_angstrom": [[5.412, 6.768, -14.044], [-3.07, 6.786, -14.102], [0.981, 6.661, -13.95], [1.192, 9.956, -13.226], [3.228, 4.475, -13.804], [-1.044, 4.387, -13.362], [0.166, 1.307, -10.076], [-2.998, 4.897, -11.949], [-3.671, 6.761, -10.394], [1.031, 6.094, -11.743], [-4.604, 4.691, -10.09], [5.014, 4.333, -11.131], [2.759, 7.543, -10.792], [-1.693, 0.902, -10.004], [0.385, 8.657, -9.9], [1.356, 3.78, -11.227], [3.334, 3.127, -10.024], [-0.61, 6.492, -10.191], [4.682, 6.328, -8.029], [3.164, 5.344, -7.322], [0.094, 9.004, -7.976], [3.146, 3.537, -8.092], [1.632, 8.101, -7.244], [-0.011, 5.402, -7.263], [-1.544, 8.183, -7.266], [6.268, 5.393, -7.317], [-3.243, 5.44, -7.176], [1.574, 2.712, -7.294], [-1.584, 2.716, -7.338], [1.609, 6.267, -8.052], [-4.758, 6.364, -8.029], [-3.165, 3.683, -7.993], [-0.001, 3.586, -8.179], [-1.626, 6.324, -7.273], [-3.225, 5.404, -5.293], [-1.566, 8.232, -5.352], [-1.57, 2.708, -5.435], [0.053, 5.39, -5.358], [1.592, 8.132, -5.382], [-0.012, -0.011, -5.42], [1.57, 2.711, -5.417], [3.154, 5.419, -5.43], [-4.752, 6.353, -4.789], [3.139, 3.62, -4.798], [-3.139, 3.602, -4.787], [-1.577, 6.346, -4.864], [0.022, 9.073, -4.802], [4.712, 6.342, -4.827], [-0.001, 3.602, -4.803], [1.588, 6.323, -4.8], [-4.718, 6.356, -2.846], [3.145, 3.632, -2.846], [-3.145, 3.632, -2.846], [-1.573, 6.356, -2.846], [0.0, 9.08, -2.846], [4.718, 6.356, -2.846], [0.0, 3.632, -2.846], [1.573, 6.356, -2.846], [-3.145, 5.448, -2.178], [-1.573, 8.172, -2.178], [-1.573, 2.724, -2.178], [0.0, 5.448, -2.178], [1.573, 8.172, -2.178], [0.0, 0.0, -2.178], [1.573, 2.724, -2.178], [3.145, 5.448, -2.178], [-3.145, 5.448, -0.286], [-1.573, 8.172, -0.286], [-1.573, 2.724, -0.286], [0.0, 5.448, -0.286], [1.573, 8.172, -0.286], [0.0, 0.0, -0.286], [1.573, 2.724, -0.286], [3.145, 5.448, -0.286], [-4.718, 6.356, 0.286], [3.145, 3.632, 0.286], [-3.145, 3.632, 0.286], [-1.573, 6.356, 0.286], [0.0, 9.08, 0.286], [4.718, 6.356, 0.286], [0.0, 3.632, 0.286], [1.573, 6.356, 0.286], [-4.718, 6.356, 2.252], [3.145, 3.632, 2.252], [-3.145, 3.632, 2.252], [-1.573, 6.356, 2.252], [0.0, 9.08, 2.252], [4.718, 6.356, 2.252], [0.0, 3.632, 2.252], [1.573, 6.356, 2.252], [-3.145, 5.448, 2.919], [-1.573, 8.172, 2.919], [-1.573, 2.724, 2.919], [0.0, 5.448, 2.919], [1.573, 8.172, 2.919], [0.0, 0.0, 2.919], [1.573, 2.724, 2.919], [3.145, 5.448, 2.919], [-3.146, 5.452, 4.813], [-1.571, 8.171, 4.814], [-1.572, 2.732, 4.813], [-0.002, 5.449, 4.816], [1.572, 8.178, 4.811], [0.003, 0.003, 4.815], [1.569, 2.723, 4.814], [3.144, 5.448, 4.816], [-4.714, 6.357, 5.396], [3.144, 3.623, 5.374], [-3.146, 3.64, 5.389], [-1.577, 6.355, 5.391], [0.001, 9.084, 5.388], [4.721, 6.364, 5.369], [-0.0, 3.635, 5.395], [1.569, 6.364, 5.373], [4.72, 6.375, 7.323], [3.138, 3.598, 7.334], [1.566, 6.376, 7.332], [-1.578, 6.356, 7.358], [0.012, 9.092, 7.356], [-3.147, 3.648, 7.354], [-4.713, 6.365, 7.367], [-0.006, 3.64, 7.371], [3.145, 5.432, 7.905], [-1.56, 8.173, 8.002], [-0.005, 0.021, 7.994], [0.001, 5.468, 8.002], [-1.589, 2.732, 8.013], [1.586, 8.184, 8.018], [1.56, 2.724, 8.036], [-3.145, 5.452, 8.059], [3.147, 5.361, 9.751], [-1.495, 8.204, 9.892], [6.237, 5.499, 9.881], [0.04, 5.497, 9.896], [-1.596, 2.711, 9.917], [1.587, 8.172, 9.928], [-3.144, 5.457, 9.968], [1.508, 2.745, 9.958], [1.643, 6.336, 10.45], [4.64, 6.335, 10.462], [-0.062, 3.684, 10.491], [0.045, 9.136, 10.489], [3.154, 3.608, 10.476], [-4.73, 6.362, 10.604], [-1.559, 6.377, 10.602], [-3.144, 3.63, 10.671], [3.085, 6.422, 12.415], [-5.137, 4.705, 12.535], [-1.168, 4.508, 12.559], [-2.9, 7.674, 12.524], [-3.132, 5.544, 13.438], [0.766, 7.702, 14.208], [-0.943, 2.14, 14.259], [3.009, 4.154, 14.599], [3.054, 7.86, 15.235], [1.098, 2.702, 15.324], [-1.249, 8.117, 15.382], [-3.2, 5.568, 15.782], [5.104, 5.58, 16.208], [0.977, 5.663, 16.17], [0.997, 8.794, 16.359], [-1.158, 3.333, 16.344], [3.082, 3.155, 16.727], [-1.188, 4.998, 18.206], [3.0, 4.988, 18.404], [-5.317, 5.008, 18.193], [0.896, 2.726, 18.663], [-1.081, 8.152, 18.854], [2.993, 8.206, 18.689], [0.904, 5.89, 19.362], [5.137, 5.871, 19.216], [-3.263, 6.012, 19.102], [-1.292, 2.182, 20.957], [-3.195, 7.706, 21.033], [0.855, 7.477, 21.334]]}}], "notes_on_the_results": {"notes": ["in cell 2 the two interfaces together hold much more N than the semiconductor's formula gives, as the search could add and remove atoms; a real contact with less N to draw on could have another barrier", "in 2 of its 3 cells the two crystals have mixed, so the interface isn't abrupt: the barrier there is that of the mixed layer found, and not of the contact's own crystal and face, and the interface energy includes the heat of that reaction, as far as this thin cell and short search let it go", "the search could add or remove atoms at the chemical potentials given, as if from a reservoir, and the interface energy includes what that gained; had the two crystals been their only source, with pure elements left over or the alloy's proportions shifted, the same cells would give 0.80 J/m², or less if those elements reacted in turn"]}, "run_times": ["structure search with the learned potential PET-MAD, 5 runs (107 to 175 atoms): 719 to 1,429 s each on 16 vCPUs (AMD EPYC).", "r²SCAN relaxation in our DFT code, 3 runs (110 to 175 atoms): 242 to 687 s each on 16 vCPUs (AMD EPYC).", "r²SCAN single point in our DFT code (156 atoms): 994 s on 16 vCPUs (AMD EPYC).", "r²SCAN single point in our DFT code, 2 runs (110 to 175 atoms): 109 to 290 s each on 16 vCPUs (AMD EPYC, Intel Xeon)."]}